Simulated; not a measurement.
{"formula": "CoV3(PO4)6", "space_group": "P1", "property": "Bader charges", "method": {"name": "r²SCAN+U (U = 2.3 eV on Co and 1 eV on V), with Bader's analysis of the density", "program": "our DFT code", "known_error": "In our tests on over 100 crystals, our DFT code's and VASP's mean charges of an element differed by 0.01 e in the median, and by about 0.3 e at most, in perchlorates, where our DFT code's match a calculation with all the electrons."}, "notes": ["Sites are numbered by element in the order of the structure's list, and are given only where an element's atoms differ by 0.05 e or more.", "A Bader charge is not an oxidation state: in a salt it's usually smaller, and in an alloy it also counts how the atoms share the space.", "Our own script averages the atoms' charges, and gives any maximum of the density on a bond between two like atoms of a non-metal or metalloid to those atoms.", "The remaining notes are on the crystal's structure and ground state.", "In our tests on oxides, the gap in r²SCAN with a U missed measured ones by 0.5 eV on average, and was about as often too wide as too narrow.", "r²SCAN+U can choose the wrong magnetic order, or give one to a crystal that really has none.", "With a U, an order of the d orbitals can distort a crystal far more than it really does."], "caution": "The crystal's structure or ground state is in some doubt; see the notes after the results.", "values": {"mean_charges_e": {"Co": 1.96, "V": 2.51, "P": 3.9, "O": -1.37}, "charges_of_unlike_sites_e": {"O1": -1.46, "O2": -1.42, "O3": -1.32, "O4": -1.39, "O5": -1.37, "O6": -1.4, "O7": -1.37, "O8": -1.47, "O9": -1.39, "O10": -1.3, "O11": -1.31, "O12": -1.39, "O13": -1.31, "O14": -1.36, "O15": -1.39, "O16": -1.3, "O17": -1.45, "O18": -1.29, "O19": -1.32, "O20": -1.32, "O21": -1.32, "O22": -1.37, "O23": -1.44, "O24": -1.46}, "mean_basin_volumes_Å3": {"Co": 7.3, "V": 6.1, "P": 2.8, "O": 15.4}}, "structure": {"cell": {"a": 8.278, "b": 8.296, "c": 8.602, "alpha": 90.29, "beta": 118.54, "gamma": 119.84}, "sites": [["Co", "1a", 0, 0, 0], ["V", "1a", 0.4327, 0.7184, 0.1492], ["V", "1a", 0.4426, 0.2241, 0.6615], ["V", "1a", 0.9951, 0.4992, 0.4933], ["P", "1a", 0.2097, 0.827, 0.3224], ["P", "1a", 0.2241, 0.8933, 0.8285], ["P", "1a", 0.4943, 0.6087, 0.8259], ["P", "1a", 0.499, 0.3895, 0.323], ["P", "1a", 0.9363, 0.1126, 0.322], ["P", "1a", 0.9376, 0.3344, 0.8248], ["O", "1a", 0.0292, 0.831, 0.1606], ["O", "1a", 0.0497, 0.8794, 0.8534], ["O", "1a", 0.0969, 0.6293, 0.3565], ["O", "1a", 0.1092, 0.7381, 0.6478], ["O", "1a", 0.1216, 0.5282, 0.9887], ["O", "1a", 0.1448, 0.1576, 0.5031], ["O", "1a", 0.2673, 0.5339, 0.6476], ["O", "1a", 0.3291, 0.2031, 0.1633], ["O", "1a", 0.3506, 0.995, 0.5032], ["O", "1a", 0.3589, 0.0931, 0.8062], ["O", "1a", 0.3783, 0.8299, 0.2862], ["O", "1a", 0.3981, 0.8766, 0.9935], ["O", "1a", 0.4591, 0.5548, 0.2874], ["O", "1a", 0.472, 0.6033, 0.9941], ["O", "1a", 0.5162, 0.3654, 0.5058], ["O", "1a", 0.5362, 0.4494, 0.8069], ["O", "1a", 0.671, 0.8043, 0.8425], ["O", "1a", 0.7176, 0.2739, 0.8073], ["O", "1a", 0.7286, 0.4719, 0.3519], ["O", "1a", 0.736, 0.9111, 0.2895], ["O", "1a", 0.8859, 0.2634, 0.3477], ["O", "1a", 0.9045, 0.3747, 0.6417], ["O", "1a", 0.9592, 0.1223, 0.1583], ["O", "1a", 0.9756, 0.1761, 0.8466]], "relaxed_in": "r²SCAN+U (U = 2.3 eV on Co and 1 eV on V)", "starting_structure": "a calculated one from the Materials Project"}, "ground_state": {"method": "r²SCAN+U", "program": "our DFT code", "energy_above_hull_meV_per_atom": 38, "magnetic_order": "ferromagnetic", "kind_of_order_is_decided_in_this_method": false}, "notes_on_the_results": {"notes": ["The basins leave out 3% of the cell, where the density is under 0.001 electrons per bohr³.", "The remaining notes are on the crystal's structure and ground state.", "The crystal's relaxation began in space group R3 with 34 atoms in the primitive cell, and didn't keep that symmetry.", "The magnetic order is undecided, since the lowest states are too close to rank with confidence. The spins lie 8.3 Å or more apart and hardly couple, so they would be paramagnetic at all but the lowest temperatures."]}, "run_times": {"this_property": ["Our DFT code, r²SCAN+U single point with Bader charges (34 atoms, 5×5×5 k-mesh, spin-polarised): 4.3 min on 16 vCPUs (Intel Xeon)."]}}